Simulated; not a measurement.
{"formula": "Ba2NbWO6", "space_group": "Fm-3m", "property": "relaxed structure and formation energy", "method": {"name": "r²SCAN+U (U = 3 eV on W)", "program": "dft", "known_error": "On oxides and halides with a U in our tests, it missed measured formation enthalpies by 0.03 eV per atom and volumes by 1% on average. Its competing phases and elements may have used any of our builds. Put on one zero, their energies agreed within 0.13 meV per atom in nine of ten, but about one magnetic run in fifty ended in another state."}, "notes": ["A learned potential took the relaxation's first steps, and DFT finished it. No distortion of lower symmetry was looked for, except any that an order of spins or orbitals brings, so the crystal may be unstable against one.", "The values with spin–orbit coupling rest on a further run, with no atom moved and the spins started along c. All the others leave it out.", "The hull is built from a list of measured and predicted phases of these elements, in the same method. Most of those were relaxed by a learned potential and then loosely by DFT, which in a few left the potential's cell as it was.", "The energies of the metals with a U, and of O₂, F₂ and Cl₂, each have a shift that is fitted to measured formation enthalpies.", "The formation energy is relative to bcc Ba, bcc Nb, W's fitted energy and O₂'s fitted energy.", "Our list of phases has no other structure of this formula, so none was compared.", "Its gap is called direct or indirect in the zone of the magnetic cell, which is twice as large as the crystal's primitive cell and folds its bands.", "The formation energy isn't corrected for spin–orbit coupling.", "The gap in r²SCAN+U may be too narrow, but a U on Mo or W can also open a gap in a crystal that is really a metal.", "The magnetic orders were compared without spin–orbit coupling, which is strong on W, and can change which is lowest.", "r²SCAN+U can choose the wrong magnetic order, or give one to a crystal that really has none."], "caution": "Some of these results are doubtful; see the notes after them.", "structure": {"cell": {"a": 8.22}, "sites": [["Ba", "8c", 0.25, 0.25, 0.25], ["Nb", "4a", 0, 0, 0], ["W", "4b", 0.5, 0.5, 0.5], ["O", "24e", 0.2435, 0, 0]], "relaxed_in": "r²SCAN+U (U = 3 eV on W)", "before_relaxation": {"source": "a calculated one from the Alexandria database", "space_group": "Fm-3m", "cell": {"a": 8.373}, "sites": [["Ba", "8c", 0.25, 0.25, 0.25], ["Nb", "4a", 0, 0, 0], ["W", "4b", 0.5, 0.5, 0.5], ["O", "24e", 0.2419, 0, 0]]}}, "values": {"formation_energy_eV_per_atom": -2.959, "energy_above_hull_meV_per_atom": 30, "band_gap_eV": 0.79, "gap_is_direct": false, "least_direct_gap_eV": 1.41, "density_g_per_cm3": 7.74, "volume_Å3_per_atom": 13.89, "magnetic_order": "antiferromagnetic", "kind_of_order_is_decided_in_this_method": true, "net_moment_μB_per_formula_unit": 0.0, "band_gap_with_spin_orbit_eV": 0.8, "dimensions_of_bonding": 3, "is_polar": false, "nearest_neighbours_Å": {"Nb–O": 2.0, "W–O": 2.11, "Ba–O": 2.91}, "neighbours": {"Ba": "12 O at 2.91 Å [BaO₁₂ cuboctahedron]", "Nb": "6 O at 2.00 Å [NbO₆ octahedron]", "W": "6 O at 2.11 Å [WO₆ octahedron]", "O": "1 Nb at 2.00 Å, 1 W at 2.11 Å (Nb–O–W 180°) and 4 Ba at 2.91 Å"}, "shortest_distances_of_other_pairs_Å": {"Ba–Nb": 3.56, "Ba–W": 3.56}, "lowest_mixture_of_other_formulas": [{"formula": "Ba5Nb4O15", "space_group": "P-3m1", "share_of_atoms": 0.6, "formation_energy_eV_per_atom": -3.303, "structure_is_from": "the Materials Project"}, {"formula": "Ba3W2O9", "space_group": "R-3c", "share_of_atoms": 0.35, "formation_energy_eV_per_atom": -2.877, "structure_is_from": "the Materials Project"}, {"formula": "W", "share_of_atoms": 0.05}], "energy_above_that_mixture_meV_per_atom": 30}, "notes_on_the_results": {"notes": ["Through its 12 O, Ba shares faces with 6 Ba, 4 Nb and 4 W, and corners with 12 Ba. Through its 6 O, Nb shares faces with 8 Ba, and corners with 6 W. Through its 6 O, W shares faces with 8 Ba, and corners with 6 Nb.", "The lowest calculated mixture of competing phases rests on the fitted energy of W, with which that metal's compounds are usually off by 0.1 eV for each of its atoms, and seldom by over 0.3. Alloys and other metal-rich compounds of W are left out in r²SCAN+U, and one of them might lower the mixture.", "Occupations of the d shells' natural orbitals, out of 1 for each spin, with U = 3 eV on W: W, majority 0.95, 0.92 × 2, 0.29, 0.28 and minority 0.26 × 2, 0.14 × 2, 0.13."]}, "run_times": {"relaxation_and_ground_state": ["The learned potential PET-MAD, first guess at the structure, which DFT may not use (10 atoms): 13 s on 4 vCPUs (AMD EPYC).", "r²SCAN+U single point, 13 runs (spin-polarised): from 6 s (10 atoms, 4×4×4 k-mesh) to 24 s (20 atoms, 64 k-points, light settings) on 4 vCPUs (AMD EPYC), summing to 2.7 min.", "r²SCAN+U single point, 3 runs (spin-polarised): from 10 s (20 atoms, 150 k-points) to 29 s (40 atoms, 64 k-points, light settings) on 16 vCPUs (AMD EPYC), summing to 51 s.", "r²SCAN+U search for the lowest filling of the orbitals (10 atoms, 16 k-points, spin-polarised, light settings): 5 s on 4 vCPUs (AMD EPYC).", "r²SCAN+U relaxation, 5 runs (spin-polarised): from 11 s (10 atoms, 7×7×7 k-mesh, 6 steps) to 35 s (40 atoms, 16 k-points, 5 steps) on 16 vCPUs (AMD EPYC), summing to 91 s.", "r²SCAN+U relaxation, 2 runs (10 atoms): 11 s (5×5×5 k-mesh, 6 steps) and 13 s (7×7×7 k-mesh, 4 steps) on 4 vCPUs (AMD EPYC).", "r²SCAN+U single point (10 atoms, 5×5×5 k-mesh, light settings): 4 s on 4 vCPUs (AMD EPYC).", "r²SCAN+U single point with band energies, 3 runs (20 atoms, spin-polarised): from 12 s (150 k-points, bands at 12 k-points) to 21 s (150 k-points, bands at 68 k-points) on 16 vCPUs (AMD EPYC), summing to 45 s.", "r²SCAN+U+SOC single point with band energies (20 atoms, 75 k-points, bands at 11 k-points): 25 s on 16 vCPUs (AMD EPYC).", "Together these used 70 vCPU-minutes."]}}